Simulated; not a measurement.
{"formula": "Na2RaSnS4", "space_group": "I-42m", "property": "electric field gradients and quadrupole couplings", "method": {"name": "r²SCAN+rVV10", "program": "dft", "known_error": "In our tests on 74 crystals, 83 quadrupole couplings of various elements lay typically 10% from the measured ones, and within 25% four times in five, though small ones can be far off."}, "notes": ["The gradients are for atoms at rest. Vzz is the tensor's principal value of largest size. A coupling is the size of eQVzz/h, for the isotope's tabulated quadrupole moment Q (Stone, IAEA, INDC(NDS)-0833, 2021).", "Spin–orbit coupling is left out, which can move the gradients at and beside Sn. In our tests it moved some heavy elements' by next to nothing, and Bi's in Bi₂Se₃ by over half.", "We haven't compared a gradient at Ra with measurement, so the known error doesn't cover it.", "The remaining notes are on the crystal's structure and ground state.", "Nearly all the compounds of Ra from which the hull is built are copies of like elements' compounds, so a missing competing phase is likelier than usual.", "The gap in r²SCAN+rVV10 is typically 20 to 30% too narrow, by our tests."], "values": {"sites": {"Na": {"Vzz_1e21_V_per_m2": 1.88, "asymmetry": 0.0, "Vzz_axis": "along c", "isotope": "23Na", "quadrupole_coupling_size_MHz": 4.72, "highest_NQR_line_MHz": 2.36}, "Ra": {"Vzz_1e21_V_per_m2": -10.1, "asymmetry": 0.0}, "Sn": {"Vzz_1e21_V_per_m2": 1.4, "asymmetry": 0.0}, "S": {"Vzz_1e21_V_per_m2": 13.3, "asymmetry": 0.12, "isotope": "33S", "quadrupole_coupling_size_MHz": 22.3, "highest_NQR_line_MHz": 11.2}}}, "structure": {"cell": {"a": 7.253, "c": 8.208}, "sites": [["Na", "4d", 0, 0.5, 0.25], ["Ra", "2a", 0, 0, 0], ["Sn", "2b", 0, 0, 0.5], ["S", "8i", 0.1939, 0.1939, 0.3364]], "relaxed_in": "r²SCAN+rVV10", "starting_structure": "a guess, made by putting other elements into another crystal's structure, with its cell estimated from like compounds, by learned potentials and a fit to DFT's volumes"}, "ground_state": {"method": "r²SCAN+rVV10", "program": "dft", "energy_above_hull_meV_per_atom": 0, "magnetic_order": "none"}, "run_times": {"this_property": ["r²SCAN+rVV10 single point with electric field gradients (8 atoms, 192 k-points): 28 s on 4 vCPUs (Intel Xeon)."]}}